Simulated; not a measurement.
{"material": "amorphous Si₉₃La₇ oxide", "family": "silicate glasses and oxynitrides", "design": {"base": "Si", "second": "La", "second_percent": 7, "third": null, "third_percent": 0, "fourth": null, "fourth_percent": 0, "nitrogen": 0}, "nominal_atomic_percent": {"La": 2.36, "O": 66.27, "Si": 31.37}, "method": "One cell of this glass, which learned potentials quenched from the melt and DFT then relaxed. One cell's values scatter about the glass's. Springs kept the hot anions from pairing. So fast a quench leaves more disorder than a real glass has, and the composition may really crystallise or unmix. VASP then calculated the cells in r²SCAN+rVV10 at one k-point, without spin. A cell counts as relaxed if no force is over 0.15 eV/Å. A learned potential proposes how the ions follow a strain or a field, and directions in which it slides are pinned. That can leave one cell's modulus a fifth too high. The moduli are Voigt's averages, an upper bound. Neighbours are counted within 1.32 times the cation's usual distance to its three nearest anions, and their means are over the cations. The mean bond length averages each kind of bond's median. The formation energy is from the elements' crystals and molecules, whose runs had their own cutoff and k-meshes, with no correction. The electrons' responses are plain r²SCAN's. The spectrum is of independent electrons on a finer mesh, with the empty bands raised by HSE06's shift. Tauc's line is fitted where α is 30,000 to 200,000 per cm, and no gap is given where it ends well below the cells' lowest transitions. The index is at 633 nm, from ε∞ in a finite field, with that spectrum's dispersion.", "check_against_measurements": {"summary": "Against measurements on dense films and bulk glasses of oxides and oxynitrides, this method's mean error, and its root-mean-square error in a change, were: density 1% low and 5% (45 cases); Young's modulus 18% low and 21% (29 cases); index 1% high and 3% (34 cases); dielectric constant κ 3% low and 37% (76 cases); Tauc gap 13% low and 23% (31 cases, and 1 with no value). Over amorphous materials of all sorts, they were 1% high and 2% for 50 bond lengths, and 1% high and 13% for 53 coordination numbers. No formation energy or thermal conductivity was compared.", "properties": {"density": {"bar": "met", "least_change_taken_as_resolved": "12%"}, "Young's modulus": {"bar": "missed, with an error in a change of 21% (23% among films), against a bar of 11% and 64% for predicting no change", "least_change_taken_as_resolved": "26%"}, "refractive index": {"bar": "missed, with an error in a change of 4.1% among films, against a bar of 3.5% and 19% for predicting no change", "least_change_taken_as_resolved": "7%"}, "dielectric constant κ": {"bar": "missed, with an error in a change of 37% (45% among films), against a bar of 15% and 90% for predicting no change", "least_change_taken_as_resolved": "45%"}, "Tauc gap": {"bar": "missed, with an error in a change of 23%, against a bar of 9% and 39% for predicting no change", "least_change_taken_as_resolved": "26%"}, "mean bond length": {"bar": "missed, with an error in a change of 2.7% among films, against a bar of 2% and 22% for predicting no change", "least_change_taken_as_resolved": "4%"}, "mean coordination number": {"bar": "missed, with an error in a change of 13% (15% among films), against a bar of 10% and 69% for predicting no change", "least_change_taken_as_resolved": "17%"}}}, "atoms_in_the_cell": {"La": 2, "O": 65, "Si": 31}, "density_g_per_cm3": 2.391, "youngs_modulus_gpa": 60.309, "mean_coordination": 4.061, "mean_bond_length_angstrom": 1.674, "formation_energy_ev_per_atom": -3.011, "static_dielectric_constant": 4.669, "refractive_index": 1.48, "tauc_gap_ev": 6.921, "bulk_modulus_gpa": 40.248, "shear_modulus_gpa": 24.118, "electronic_dielectric_constant": 2.168, "hse06_gap_between_levels_at_gamma_ev": 6.528, "failures": [], "structure_from_the_learned_potential": {"cubic_cell_side_angstrom": 11.525, "positions_angstrom": {"La": [[10.047, 6.153, 0.927], [10.611, 8.27, 8.545]], "O": [[3.24, 8.437, 4.854], [8.418, 8.558, 4.733], [6.046, 5.484, 4.368], [7.436, 0.854, 3.103], [3.156, 3.255, 1.884], [7.274, 10.072, 6.617], [1.33, 8.973, 3.146], [9.828, 5.973, 7.711], [3.757, 8.013, 9.804], [0.65, 8.169, 5.598], [8.274, 6.435, 11.175], [3.55, 5.618, 8.908], [6.443, 3.302, 5.725], [6.027, 7.921, 5.54], [3.15, 10.473, 9.247], [1.73, 0.576, 10.859], [2.56, 8.712, 7.485], [3.751, 9.777, 2.521], [2.057, 2.821, 9.091], [1.253, 7.536, 0.684], [0.631, 6.604, 8.263], [0.661, 2.758, 2.319], [7.69, 6.068, 6.339], [11.412, 3.972, 8.347], [9.808, 7.645, 2.623], [5.195, 5.814, 6.89], [9.782, 1.978, 2.823], [6.614, 1.883, 10.205], [8.439, 9.97, 2.505], [1.919, 4.08, 4.149], [3.185, 7.225, 2.449], [1.514, 5.254, 1.796], [1.266, 8.851, 9.844], [5.54, 2.424, 1.029], [8.398, 8.636, 8.516], [4.459, 3.512, 10.433], [6.853, 4.266, 11.241], [1.506, 10.337, 5.393], [9.086, 1.457, 9.32], [3.362, 6.087, 0.025], [1.408, 2.812, 6.504], [3.994, 1.219, 9.564], [11.484, 1.34, 8.142], [6.416, 10.17, 4.182], [7.539, 5.258, 8.893], [9.608, 10.848, 7.832], [2.815, 5.039, 6.394], [6.035, 10.735, 1.662], [10.235, 3.832, 0.931], [0.493, 10.117, 0.531], [5.699, 6.416, 10.339], [7.663, 3.485, 3.411], [7.287, 11.078, 9.071], [0.248, 5.093, 6.018], [11.013, 1.164, 0.655], [8.673, 3.73, 7.072], [4.292, 3.393, 7.846], [7.156, 1.647, 7.573], [8.582, 1.839, 5.247], [10.535, 9.835, 4.058], [10.916, 11.169, 10.019], [3.955, 11.06, 0.17], [5.06, 3.13, 3.546], [4.1, 0.846, 2.488], [10.639, 8.043, 10.9]], "Si": [[1.809, 3.829, 2.557], [2.388, 6.512, 1.232], [7.111, 10.819, 2.859], [7.493, 1.166, 9.081], [5.872, 3.016, 11.096], [4.442, 10.985, 1.708], [0.83, 2.701, 8.028], [8.073, 10.103, 8.024], [3.983, 4.962, 7.492], [10.749, 2.491, 1.608], [2.919, 8.614, 3.246], [11.384, 5.408, 7.582], [6.213, 6.335, 5.757], [8.408, 2.033, 3.625], [7.729, 2.594, 6.411], [6.302, 3.886, 4.218], [2.123, 8.882, 5.967], [4.475, 2.402, 2.238], [3.674, 2.761, 9.215], [1.594, 4.231, 5.708], [0.474, 9.404, 4.459], [2.707, 8.958, 9.081], [7.031, 9.172, 5.299], [10.272, 0.492, 8.792], [8.38, 5.251, 7.536], [9.309, 8.92, 3.411], [3.201, 0.081, 10.38], [0.271, 0.048, 11.339], [4.116, 6.474, 10.16], [7.128, 5.653, 10.425], [0.524, 8.668, 11.319]]}}, "structure_relaxed_by_dft": {"cubic_cell_side_angstrom": 11.497, "positions_angstrom": {"La": [[10.04, 6.131, 0.909], [10.57, 8.267, 8.555]], "O": [[3.244, 8.386, 4.863], [8.391, 8.546, 4.693], [5.992, 5.478, 4.352], [7.38, 0.872, 3.044], [3.134, 3.235, 1.888], [7.249, 10.077, 6.579], [1.338, 8.944, 3.155], [9.788, 5.958, 7.717], [3.753, 8.008, 9.837], [0.646, 8.117, 5.6], [8.318, 6.406, 11.061], [3.539, 5.623, 8.902], [6.416, 3.309, 5.73], [6.008, 7.923, 5.514], [3.166, 10.457, 9.18], [1.724, 0.582, 10.788], [2.571, 8.637, 7.487], [3.755, 9.712, 2.502], [2.063, 2.824, 9.064], [1.333, 7.552, 0.68], [0.614, 6.592, 8.303], [0.635, 2.752, 2.323], [7.671, 6.048, 6.297], [11.382, 3.965, 8.356], [9.829, 7.65, 2.606], [5.177, 5.835, 6.881], [9.735, 1.981, 2.799], [6.597, 1.886, 10.198], [8.439, 9.972, 2.482], [1.891, 4.101, 4.136], [3.194, 7.158, 2.483], [1.496, 5.239, 1.767], [1.275, 8.87, 9.835], [5.519, 2.414, 1.042], [8.359, 8.605, 8.463], [4.448, 3.521, 10.423], [6.84, 4.272, 11.233], [1.509, 10.288, 5.425], [9.061, 1.445, 9.318], [3.4, 6.043, 0.051], [1.392, 2.816, 6.484], [4.009, 1.226, 9.545], [11.457, 1.329, 8.128], [6.394, 10.164, 4.139], [7.479, 5.184, 8.836], [9.569, 10.825, 7.811], [2.802, 5.039, 6.389], [6.02, 10.688, 1.611], [10.201, 3.814, 0.89], [0.522, 10.113, 0.56], [5.716, 6.419, 10.303], [7.618, 3.489, 3.409], [7.251, 11.045, 9.055], [0.234, 5.104, 6.029], [10.99, 1.167, 0.636], [8.678, 3.713, 7.019], [4.305, 3.406, 7.833], [7.138, 1.649, 7.567], [8.523, 1.806, 5.214], [10.518, 9.829, 4.067], [10.887, 11.117, 9.995], [3.913, 11.002, 0.157], [5.023, 3.09, 3.564], [4.076, 0.813, 2.477], [10.647, 8.034, 10.911]], "Si": [[1.786, 3.82, 2.547], [2.411, 6.482, 1.238], [7.09, 10.801, 2.811], [7.466, 1.161, 9.076], [5.859, 3.019, 11.09], [4.424, 10.929, 1.686], [0.827, 2.695, 8.013], [8.031, 10.081, 7.993], [3.976, 4.973, 7.482], [10.708, 2.482, 1.588], [2.926, 8.565, 3.254], [11.342, 5.404, 7.596], [6.188, 6.338, 5.735], [8.359, 2.03, 3.595], [7.704, 2.581, 6.39], [6.254, 3.878, 4.22], [2.124, 8.824, 5.976], [4.448, 2.373, 2.245], [3.679, 2.766, 9.196], [1.576, 4.242, 5.699], [0.478, 9.371, 4.47], [2.716, 8.936, 9.071], [7.008, 9.172, 5.262], [10.244, 0.484, 8.777], [8.352, 5.226, 7.496], [9.304, 8.92, 3.389], [3.201, 0.079, 10.33], [0.281, 0.049, 11.306], [4.129, 6.464, 10.154], [7.131, 5.627, 10.37], [0.559, 8.668, 11.316]]}}, "run_times": ["melt and quench on the learned potential PET-MAD-S 1.6, 6 runs (98 to 101 atoms): 2,945 to 5,083 s each on 4 vCPUs (AMD EPYC, Intel Xeon).", "r²SCAN+rVV10 relaxation in VASP, 6 runs (98 to 101 atoms): 247 to 1,398 s each on 16 vCPUs (AMD EPYC, Intel Xeon).", "r²SCAN response to a field in VASP, 4 runs (98 to 101 atoms): 908 to 2,475 s each on 16 vCPUs (AMD EPYC, Intel Xeon).", "r²SCAN+rVV10 force constants in VASP, 4 runs (98 to 101 atoms): 487 to 1,008 s each on 16 vCPUs (AMD EPYC, Intel Xeon).", "r²SCAN+rVV10 elastic constants in VASP, 6 runs (98 to 101 atoms): 761 to 1,319 s each on 16 vCPUs (AMD EPYC, Intel Xeon).", "HSE06 levels in VASP, 4 runs (98 to 101 atoms): 157 to 538 s each on 16 vCPUs (AMD EPYC, Intel Xeon).", "r²SCAN optical spectrum in VASP, 4 runs (98 to 101 atoms): 435 to 1,452 s each on 16 vCPUs (AMD EPYC, Intel Xeon)."]}